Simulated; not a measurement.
{"formula": "KCaScBr6", "space_group": "P-31c", "property": "band gap", "method": {"name": "HSE06, without phonons or spin–orbit coupling, but for the values that name the coupling", "program": "dft"}, "notes": ["HSE06's band edges were sought on its k-mesh, at points where the ground state's bands lie at or near their edges, and where its own levels pointed to a narrower gap. So a place that symmetry doesn't fix is usually taken from those bands, and is only rough.", "The change that spin–orbit coupling makes to the gap is from HSE06 made self-consistent with it.", "Coordinates of k are in the reciprocal axes of the conventional cell."], "values": {"band_gap_eV": 4.82, "gap_type": "indirect, but nearly direct", "valence_top_at": "near k = (0.28, 0, 0)", "conduction_bottom_at": "M", "least_direct_gap_eV": 4.84, "least_direct_gap_at": "M", "band_gap_with_spin_orbit_eV": 4.71, "valence_top_with_spin_orbit_at": "Γ", "least_direct_gap_with_spin_orbit_eV": 4.73}, "structure": {"cell": {"a": 7.189, "c": 13.555}, "sites": [["K", "2b", 0, 0, 0], ["Ca", "2c", "1/3", "2/3", 0.25], ["Sc", "2d", "2/3", "1/3", 0.25], ["Br", "12i", 0.0231, 0.38, 0.6348]], "relaxed_in": "r²SCAN+rVV10", "starting_structure": "a calculated one from the Alexandria database"}, "ground_state": {"method": "r²SCAN+rVV10", "program": "dft", "energy_above_hull_meV_per_atom": 17, "band_gap_eV": 3.81, "magnetic_order": "none"}, "notes_on_the_results": {"notes": ["At their nearest, the two edges' k-points lie 0.22 Å⁻¹ apart."], "on_the_method": {"known_error": "In our tests on ten ionic halides to which it gave 4 to 6 eV, HSE06 was 1.1 to 2.6 eV narrower than the measured band gap."}}, "run_times": {"this_property": ["HSE06 single point with band energies (18 atoms, 12 k-points, bands at 3 k-points): 32 s on 16 vCPUs (AMD EPYC).", "r²SCAN+SOC single point with band energies (18 atoms, 12 k-points, with a search for the band edges over many further k-points): 22 s on 16 vCPUs (AMD EPYC).", "HSE06+SOC single point with band energies (18 atoms, 12 k-points, bands at 2 k-points): 1.9 min on 32 vCPUs (AMD EPYC).", "r²SCAN single point, 2 runs (18 atoms): 14 s (32 k-points) and 21 s (75 k-points) on 4 vCPUs (AMD EPYC).", "r²SCAN single point with band energies, 2 runs (18 atoms, 32 k-points): 9 s (bands at 30 k-points) and 10 s (bands at 22 k-points) on 16 vCPUs (AMD EPYC).", "Together these used 81 vCPU-minutes."]}}